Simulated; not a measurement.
{"formula": "GeP2", "space_group": "Pbam", "property": "point defect", "of": {"defect": "Se on P's site", "site": ["P", "4g", 0.1561, 0.2957, 0]}, "method": {"name": "r²SCAN+rVV10 supercell at one k-point, searched from several starting structures in PBEsol, corrected for its size, and set against HSE06's band edges", "program": "VASP 6.6.1, with our DFT code for the band edges and the permittivity, and pydefect 0.10.1 for the correction"}, "notes": ["Charges from +1 to −1 were calculated, in a supercell of 72 atoms whose images lie 10.1 Å apart. There, at one mean-value k-point, away from Γ, VASP relaxed 13 defect structures with PBEsol, and then, with r²SCAN+rVV10, the best at each charge that the defect held. A relaxation stops, often at its first step in the second functional, once it is predicted to gain under 4 meV more in the first or 8 meV in the second, and that gain is counted. One that runs out of steps may have up to 50 meV left. The size correction (after Kumagai and Oba) uses a static permittivity of 9.5 to 12.1 by axis. Of three sites it is on the one that is lowest at a charge of +1, by 0.05 and 0.24 eV in PBEsol. Its other charges were started only there, and on another site its levels may differ. Of the four sites that P has, only three were calculated.", "The remaining notes are on the crystal's structure and ground state.", "The gap in r²SCAN+rVV10 is typically 20 to 30% too narrow, by our tests."], "caution": "Some of these results are doubtful; see the notes after them.", "values": {"host_band_gap_eV": 1.64, "stable_charges": [1, -1], "further_charges_may_be_stable": true, "transition_levels": [{"charges": "+1/-1", "above_valence_band_eV": 1.54, "below_conduction_band_eV": 0.09}], "formation_energy_with_fermi_level_at_valence_band_top_eV": {"+1": -0.18, "-1": 2.91}, "formation_energy_with_fermi_level_in_mid_gap_eV": 0.63, "growth_for_these_energies": {"favours_the_defect": "most", "chemical_potentials_from_elements_at_0_K_eV": {"Se": -0.47, "P": 0.0}, "in_equilibrium_with": ["elemental P", "solid GeP from the Materials Project", "solid GePSe (structure by analogy)"]}}, "structure": {"cell": {"a": 10.056, "b": 14.477, "c": 3.504}, "sites": [["Ge", "4g", 0.0849, 0.1429, 0], ["Ge", "4h", 0.1978, 0.7686, 0.5], ["P", "4g", 0.1561, 0.2957, 0], ["P", "4g", 0.2242, 0.5486, 0], ["P", "4h", 0.0542, 0.8959, 0.5], ["P", "4h", 0.1123, 0.6121, 0.5]], "relaxed_in": "r²SCAN+rVV10", "starting_structure": "a guess, made by putting other elements into another crystal's structure, and relaxing or resizing it with learned potentials"}, "ground_state": {"method": "r²SCAN+rVV10", "program": "our DFT code", "energy_above_hull_meV_per_atom": 3, "magnetic_order": "none"}, "notes_on_the_results": {"notes": ["Aligned by the mean electrostatic potential, HSE06's valence-band top lies 0.23 eV below r²SCAN+rVV10's, and its conduction-band bottom 0.20 eV above r²SCAN+rVV10's, whose gap is 1.21 eV with the supercell's settings. Unless it is said below, a deep level stays put while those edges move, so its depth changes by that edge's shift.", "The level (+1/−1) takes more than one electron at once, but there the charge 0 lies 0.06 eV higher by a hydrogen-like estimate, so near that a negative U isn't shown.", "At a charge of +1, it has 3 Ge at 2.44 to 2.47 Å, where P had 3 Ge at 2.32 Å. At a charge of −1, it has 2 Ge at 2.40 to 2.58 Å, where P had 3 Ge at 2.32 Å (of which 1 Ge is now 2.94 Å away), and lies 0.6 Å off the site.", "These energies put the crystal 3 meV per atom above its competing phases of other formulas, which is within the functional's error, so it is taken as level with them, which narrows the chemical potentials' range or fixes them.", "At a charge of −1 the extra electrons spread widely from each of the search's usual starting structures that settled in PBEsol, whose conduction band lies too low. So four distorted starting structures were relaxed again at a k-point where that band lies 0.18 eV higher. The lowest structure that kept those electrons localised was relaxed in r²SCAN+rVV10 at the usual k-point, and kept them there too.", "With the Fermi level less than 0.18 eV above the valence-band top its energy is below zero, so it would form until it had pushed the Fermi level back.", "The level (+1/−1) lies so near the conduction-band bottom that the charge −1 may not be stable. Only the nearest neighbours are listed, so longer bonds may be left out.", "The remaining notes are on the crystal's structure and ground state.", "Learned potentials relaxed some other structures of this formula and put them higher, and DFT didn't calculate them, so one may still be lower."], "on_the_method": {"known_error": "Twenty donors' levels were 0.15 eV from measured ones on average, but the seven deeper than 0.1 eV were 0.4 off and the worst 1.4; formation energies were 0.5 eV off for Schottky and Frenkel pairs, nearly all in halides, and a like calculation of neutral oxygen vacancies was 0.8 eV off."}}, "run_times": {"this_property": ["Our DFT code, r²SCAN single point (24 atoms, 20 k-points): 12 s on 4 vCPUs (AMD EPYC).", "Our DFT code, r²SCAN single point (24 atoms, 84 k-points): 12 s on 16 vCPUs (AMD EPYC).", "Our DFT code, r²SCAN single point with band energies, 2 runs (24 atoms, 20 k-points): 8 s (bands at 14 k-points) and 15 s (bands at 43 k-points) on 16 vCPUs (AMD EPYC).", "Our DFT code, r²SCAN single point with band energies, 2 runs (24 atoms, 20 k-points): 14 s (bands at 7 k-points) and 17 s (bands at 12 k-points) on 4 vCPUs (AMD EPYC).", "Our DFT code, HSE06 single point with band energies (24 atoms, 32 k-points, bands at 3 k-points): 3.4 min on 32 vCPUs (Intel Xeon).", "Our DFT code, r²SCAN single point with band energies (24 atoms, 32 k-points, bands at 4 k-points): 28 s on 4 vCPUs (Intel Xeon).", "Our DFT code, r²SCAN DFPT Γ-point phonons, permittivity and Born charges with their ground state (24 atoms, 60 k-points, further k-points of its own for the field's response): 7.1 min on 16 vCPUs (Intel Xeon).", "pydefect, finite-size charge corrections, 13 runs: 2 to 3 s each on 4 vCPUs (AMD EPYC), summing to 33 s.", "Its runs, timed or not, include those on the perfect crystal, and any on an element, but not those behind its hull of competing phases."]}}